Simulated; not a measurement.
{"formula": "Tl2ZrI8", "space_group": "C2/m", "property": "relaxed structure and formation energy", "method": {"name": "r²SCAN+rVV10", "program": "our DFT code"}, "notes": ["A learned potential took the relaxation's first steps, and DFT finished it. No distortion of lower symmetry was looked for, except any that an order of spins or orbitals brings, so the crystal may be unstable against one.", "The values with spin–orbit coupling rest on a further run, with no atom moved. All the others leave it out. In our tests on six compounds, our DFT code and VASP differed by 0.01 eV per atom on average in the coupling's effect on the formation energy.", "The hull is built from a list of measured and predicted phases of these elements, in the same method. Most of those were relaxed by a learned potential and then loosely by DFT, which in a few left the potential's cell as it was.", "In our tests the cohesive energies of 22 transition metals missed by 0.4 eV per atom on average, and a compound carries its elements' errors in proportion.", "Without spin–orbit coupling, which lowers free atoms of Tl, Pb, Bi and Po, the cohesive energy is too high.", "A label such as I1 counts that element's sites, in the structure's order.", "Our list of phases has no other structure of this formula, so none was compared.", "With spin–orbit coupling a gap in r²SCAN+rVV10 is usually too narrow, so it needn't be nearer the real one than the gap without."], "caution": "Some of these results are doubtful; see the notes after them.", "structure": {"cell": {"a": 12.596, "b": 10.312, "c": 7.235, "beta": 94.23}, "sites": [["Tl", "4i", 0.3253, 0, 1.0181], ["Zr", "2a", 0, 0, 0], ["I", "4i", 0.1573, 0, 0.312], ["I", "4i", 0.4384, 0, 0.6571], ["I", "8j", 0.1201, 0.19, 0.816]], "relaxed_in": "r²SCAN+rVV10", "before_relaxation": {"source": "a calculated one from the Alexandria database", "space_group": "C2/m", "cell": {"a": 12.94, "b": 10.64, "c": 7.779, "beta": 90.64}, "sites": [["Tl", "4i", 0.3156, 0, 0.9998], ["Zr", "2a", 0, 0, 0], ["I", "4i", 0.1455, 0, 0.2883], ["I", "4i", 0.4459, 0, 0.6562], ["I", "8j", 0.1228, 0.1873, 0.8299]]}}, "values": {"formation_energy_eV_per_atom": -0.695, "energy_above_hull_meV_per_atom": 81, "cohesive_energy_eV_per_atom": 2.72, "band_gap_eV": 0.74, "gap_is_direct": false, "least_direct_gap_eV": 1.02, "density_g_per_cm3": 5.37, "volume_Å3_per_atom": 42.6, "magnetic_order": "none", "formation_energy_with_spin_orbit_eV_per_atom": -0.663, "band_gap_with_spin_orbit_eV": 0.62, "least_direct_gap_with_spin_orbit_eV": 0.9, "dimensions_of_bonding": 3, "is_polar": false, "nearest_neighbours_Å": {"I–I": 2.85, "Zr–I": 2.86, "Tl–I": 3.07}, "neighbours": {"Tl": "7 I at 3.07 to 3.65 Å", "Zr": "6 I (4 at 2.86 and 2 at 2.89 Å) [ZrI₆ octahedron, angles 86 to 94°]", "I1": "1 Zr at 2.89 Å and 1 Tl at 3.11 Å (Zr–I–Tl 86°)", "I2": "1 I at 2.85 Å and 2 Tl at 3.07 and 3.65 Å", "I3": "1 Zr at 2.86 Å and 2 Tl at 3.47 and 3.48 Å"}, "lowest_mixture_of_other_formulas": [{"formula": "Tl2ZrI6", "space_group": "P2_1/c", "share_of_atoms": 0.818, "formation_energy_eV_per_atom": -0.948, "structure_is_from": "Alexandria"}, {"formula": "I2", "share_of_atoms": 0.182}], "energy_above_that_mixture_meV_per_atom": 81}, "notes_on_the_results": {"notes": ["Through its 7 I, Tl shares a face with 1 Zr, edges with 3 Tl, and corners with 2 Zr. Through its 6 I, Zr shares faces with 2 Tl, and corners with 4 Tl.", "The formation energy is relative to hcp Tl, ω-Zr (lower in r²SCAN+rVV10 than its usual form) and solid I₂.", "No moments survive from a start with parallel spins.", "The band gap is indirect, from the zone-boundary point k = (0.5, 0.5, 0) to the zone-boundary point k = (0, 0, 0.5). The least direct gap lies at the zone-boundary point k = (0.5, 0.5, 0). Here k is in the reciprocal axes of the conventional cell.", "At its size, the gap in r²SCAN+rVV10 is typically 20 to 40% too narrow, by our tests, and can be under half the real one."], "on_the_method": {"known_error": "On compounds with a large volume per atom in our tests, it missed measured formation enthalpies by 0.06 eV per atom and volumes by 1.7% on average. Its competing phases and elements may have used any of our builds. Put on one zero, their energies agreed within 0.13 meV per atom in nine of ten, but about one magnetic run in fifty ended in another state."}}, "run_times": {"relaxation_and_ground_state": ["The learned potential PET-MAD, first guess at the structure, which DFT may not use (11 atoms): 14 s on 4 vCPUs (Intel Xeon).", "Our DFT code, r²SCAN+rVV10 single point, 2 runs (11 atoms, 24 k-points): 16 s and 27 s (spin-polarised) on 4 vCPUs (Intel Xeon).", "Our DFT code, r²SCAN+rVV10 single point (11 atoms, 96 k-points): 26 s on 16 vCPUs (Intel Xeon).", "Our DFT code, r²SCAN+rVV10 relaxation, 3 runs (11 atoms): from 15 s (80 k-points, 2 steps) to 26 s (48 k-points, 5 steps) on 16 vCPUs (Intel Xeon), summing to 59 s.", "Our DFT code, r²SCAN+rVV10 single point with band energies, 4 runs (11 atoms, 54 k-points): from 9 s (bands at 15 k-points) to 23 s (bands at 103 k-points) on 16 vCPUs (Intel Xeon), summing to 61 s.", "Our DFT code, r²SCAN+rVV10+SOC single point with band energies, 2 runs (11 atoms, 24 k-points): 18 s (bands at 11 k-points) and 31 s (with a search for the band edges over many further k-points) on 16 vCPUs (Intel Xeon).", "Together these used 56 vCPU-minutes."]}}